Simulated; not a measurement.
{"formula": "LiRhF6", "space_group": "R-3", "property": "orbital make-up of the electronic states", "method": {"name": "r²SCAN, with Löwdin's projections of the states", "program": "our DFT code", "known_error": "In our tests on 61 crystals, our DFT code and VASP agreed within 0.05 eV on a centre and 1 point on a share nine times in ten, but another choice of orbitals often changes a share by 10 to 60% of itself, and typically moves a centre by 0.1 eV, or by 0.3 for an early metal's d and 0.7 for a metal's p."}, "notes": ["Our DFT code projects the states on free atoms' orbitals, made orthogonal by Löwdin's method, and our own script averages over energy, so counts and shares are approximate.", "A shell's centre is the mean energy of the middle 80% of its filled states, over all its element's atoms, and its marks are the means around their 10% and 90% points. Its count includes its share of the bonds, so a formally empty shell has one too.", "What a shell has below the lowest energy that is counted, as in the 2s bands of N, O and F, is left out, so its count can be short.", "Energies are from the valence-band top, and states are counted down to −12 eV. A shell may have gaps between its marks, so its centre is a mean and needn't be a level. Weight in a distant band can pull a mark far out, and the centre too.", "The shares of the highest filled and the lowest empty state are means over any states that are degenerate with them. Those within 0.3 eV can differ, since a flatter band nearby can outweigh that state.", "The rest of the states lies in shells that aren't named, such as most elements' outer s, or in no orbital, as between the atoms. Most metals' empty p shells aren't projected on, so their neighbours' counts and shares take in part of that weight.", "The remaining notes are on the crystal's structure and ground state.", "r²SCAN can choose the wrong magnetic order, or give one to a crystal that really has none."], "caution": "The crystal's structure or ground state is in some doubt; see the notes after the results.", "values": {"filled_shells": {"Rh 4d": {"electrons_per_atom": 6.3, "centre_eV": -4.69, "lower_mark_eV": -6.9, "upper_mark_eV": -0.5}, "F 2p": {"electrons_per_atom": 5.5, "centre_eV": -3.37, "lower_mark_eV": -5.9, "upper_mark_eV": -1.8}}, "shares_within_0.3_eV_of_the_valence_band_top_percent": {"Rh 4d": 52, "F 2p": 46, "the rest": 2}, "shares_within_0.3_eV_of_the_conduction_band_bottom_percent": {"Rh 4d": 56, "F 2p": 42, "the rest": 2}, "shares_of_the_highest_filled_state_percent": {"Rh 4d": 51, "F 2p": 47, "the rest": 2}, "shares_of_the_lowest_empty_state_percent": {"Rh 4d": 57, "F 2p": 41, "the rest": 2}}, "structure": {"cell": {"a": 4.96, "c": 13.51}, "sites": [["Li", "3a", 0, 0, 0], ["Rh", "3b", 0, 0, 0.5], ["F", "18f", 0.0154, 0.3741, 0.2472]], "relaxed_in": "r²SCAN", "starting_structure": "a measured one from the Crystallography Open Database"}, "ground_state": {"method": "r²SCAN", "program": "our DFT code", "energy_above_hull_meV_per_atom": 0, "magnetic_order": "antiferromagnetic"}, "notes_on_the_results": {"notes": ["The remaining notes are on the crystal's structure and ground state.", "In its magnetic order, a distortion strains the crystal by up to 0.8% and shifts atoms by up to 0.02 Å, which is averaged out in the structure that is given.", "Without a U, the gap in r²SCAN of a compound with moments on an open d shell can be several times too narrow.", "The ground state leaves out spin–orbit coupling, which is strong on Rh, and can change or remove the moments, and with them the order and any gap."]}, "run_times": {"this_property": ["Our DFT code, r²SCAN single point with density of states (16 atoms, 144 k-points, 968-point k-mesh for the density of states, spin-polarised): 41 s on 16 vCPUs (AMD EPYC)."]}}